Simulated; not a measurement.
{"formula": "Cs5Au2Br", "space_group": "Cmcm", "property": "Bader charges", "method": {"name": "r²SCAN, with Bader's analysis of the density", "program": "our DFT code", "known_error": "In our tests on over 100 crystals, our DFT code's and VASP's mean charges of an element differed by 0.01 e in the median, and by about 0.3 e at most, in perchlorates, where our DFT code's match a calculation with all the electrons."}, "notes": ["Sites are numbered by element in the order of the structure's list, and are given only where an element's atoms differ by 0.05 e or more.", "A Bader charge is not an oxidation state: in a salt it's usually smaller, and in an alloy it also counts how the atoms share the space.", "Our own script averages the atoms' charges, and gives any maximum of the density on a bond between two like atoms of a non-metal or metalloid to those atoms.", "Electrons between the atoms, as in an electride, count as an atom's unless the density has a maximum there.", "The values leave out spin–orbit coupling."], "structure": {"cell": {"a": 7.224, "b": 16.8, "c": 17.29}, "sites": [["Cs", "4c", 0, 0.2493, 0.25], ["Cs", "8f", 0, 0.169, 0.5719], ["Cs", "8f", 0, 0.4519, 0.6198], ["Au", "8f", 0, 0.3411, 0.0573], ["Br", "4c", 0, 0.714, 0.25]], "relaxed_in": "r²SCAN", "starting_structure": "a calculated one from the Alexandria database"}, "values": {"mean_charges_e": {"Cs": 0.57, "Au": -0.99, "Br": -0.89}, "charges_of_unlike_sites_e": {"Cs1": 0.73, "Cs2": 0.48, "Cs3": 0.58}, "mean_basin_volumes_Å3": {"Cs": 66.5, "Au": 59.7, "Br": 52.0}}, "ground_state": {"method": "r²SCAN", "program": "our DFT code", "energy_above_hull_meV_per_atom": 54, "magnetic_order": "none"}, "notes_on_the_results": {"notes": ["The basins leave out 4% of the cell, where the density is under 0.001 electrons per bohr³."]}, "run_times": {"this_property": ["Our DFT code, r²SCAN single point with Bader charges (16 atoms, 80 k-points): 30 s on 16 vCPUs (Intel Xeon)."]}}